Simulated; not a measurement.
{"formula": "Ni4B2S6O25", "space_group": "P-3", "property": "relaxed structure and formation energy", "method": {"name": "r²SCAN+U (U = 2.4 eV on Ni)", "program": "dft", "known_error": "On oxides and halides with a U in our tests, it missed measured formation enthalpies by 0.03 eV per atom and volumes by 1% on average. Its competing phases and elements may have used one too. Put on one zero, their energies agreed within 0.13 meV per atom in nine of ten, but about one magnetic run in fifty ended in another state."}, "notes": ["A learned potential took the relaxation's first steps, and DFT finished it. No distortion of lower symmetry was looked for, except any that an order of spins or orbitals brings, so the crystal may be unstable against one.", "The hull is built from a list of measured and predicted phases of these elements, in the same method. Most of those were relaxed by a learned potential and then loosely by DFT, which in a few left the potential's cell as it was.", "The energies of the metals with a U, and of O₂, F₂ and Cl₂, each have a shift that is fitted to measured formation enthalpies.", "A label such as Ni1 counts that element's sites, in the structure's order.", "Our list of phases has no other structure of this formula, so none was compared.", "In our tests on oxides of divalent Mn or Ni, the gap in r²SCAN with a U was mostly too narrow, by up to 1.8 eV.", "r²SCAN+U can choose the wrong magnetic order, or give one to a crystal that really has none."], "caution": "Some of these results are doubtful; see the notes after them.", "structure": {"cell": {"a": 7.945, "c": 7.464}, "sites": [["Ni", "2d", "1/3", "2/3", 0.0503], ["Ni", "2d", "1/3", "2/3", 0.4425], ["B", "2c", 0, 0, 0.1803], ["S", "6g", 0.0432, 0.3545, 0.7477], ["O", "1a", 0, 0, 0], ["O", "6g", 0.0593, 0.8648, 0.262], ["O", "6g", 0.117, 0.599, 0.2471], ["O", "6g", 0.1555, 0.429, 0.5844], ["O", "6g", 0.1593, 0.421, 0.9107]], "relaxed_in": "r²SCAN+U (U = 2.4 eV on Ni)", "before_relaxation": {"source": "a calculated one from the Open Quantum Materials Database", "space_group": "P-3", "cell": {"a": 7.857, "c": 7.384}, "sites": [["Ni", "2d", "1/3", "2/3", 0.0506], ["Ni", "2d", "1/3", "2/3", 0.4411], ["B", "2c", 0, 0, 0.1823], ["S", "6g", 0.0444, 0.3554, 0.7475], ["O", "1a", 0, 0, 0], ["O", "6g", 0.0655, 0.8672, 0.264], ["O", "6g", 0.1137, 0.5911, 0.2476], ["O", "6g", 0.1604, 0.4277, 0.5828], ["O", "6g", 0.1608, 0.4188, 0.9136]]}}, "values": {"formation_energy_eV_per_atom": -1.646, "energy_above_hull_meV_per_atom": 0, "band_gap_eV": 4.18, "gap_is_direct": false, "least_direct_gap_eV": 4.36, "density_g_per_cm3": 3.45, "volume_Å3_per_atom": 11.03, "magnetic_order": "ferromagnetic", "kind_of_order_is_decided_in_this_method": false, "net_moment_μB_per_formula_unit": 8.0, "dimensions_of_bonding": 3, "is_polar": false, "nearest_neighbours_Å": {"B–O": 1.35, "S–O": 1.45, "Ni–O": 2.0}, "neighbours": {"Ni1 and Ni2": "6 O at 2.00 to 2.12 Å [NiO₆ octahedron, angles 77 to 96°]", "B": "4 O (1 at 1.35 and 3 at 1.50 Å)", "S": "4 O at 1.45 to 1.51 Å", "O1": "2 B at 1.35 Å (180° apart)", "O2": "1 B at 1.50 Å and 1 S at 1.51 Å (B–O–S 129°)", "O3": "1 S at 1.49 Å and 2 Ni at 2.11 and 2.12 Å", "O4 and O5": "1 S at 1.45 to 1.46 Å and 1 Ni at 2.00 to 2.03 Å (S–O–Ni 141 to 146°)"}, "shortest_distances_of_other_pairs_Å": {"Ni–Ni": 2.93}, "lowest_mixture_of_other_formulas": [{"formula": "NiSO4", "space_group": "Cmcm", "share_of_atoms": 0.54, "formation_energy_eV_per_atom": -1.521, "structure_is_from": "the Materials Project"}, {"formula": "NiB2S4O16", "space_group": "C2/c", "share_of_atoms": 0.414, "formation_energy_eV_per_atom": -1.672, "structure_is_from": "OQMD"}, {"formula": "B2O3", "space_group": "P3_121", "share_of_atoms": 0.045, "formation_energy_eV_per_atom": -2.632, "structure_is_from": "the Materials Project"}], "energy_above_that_mixture_meV_per_atom": -12}, "notes_on_the_results": {"notes": ["Through its 6 O, each Ni shares a face with 1 Ni, and corners with 6 S. Through its 4 O, B shares corners with 1 B (B–O–B 180°) and 3 S. Through its 4 O, S shares corners with 4 Ni and 1 B.", "The formation energy is relative to Ni's fitted energy, α-rhombohedral B, orthorhombic S₈ and O₂'s fitted energy.", "The relaxed crystal is itself among the listed phases, one from OQMD.", "The magnetic order is undecided, since the lowest states are too close to rank with confidence.", "Occupations of the d shells' natural orbitals, out of 1 for each spin, with U = 2.4 eV on Ni: Ni1, majority 1.00 × 3, 0.99 × 2 and minority 1.00 × 3, 0.11 × 2; Ni2, majority 1.00 × 3, 0.99 × 2 and minority 1.00 × 3, 0.11 × 2.", "The band gap runs from the top of the valence bands at Γ in the majority spin to the bottom of the conduction bands at a point near k = (0.67, −0.33, 0.31) in the other. The least direct gap within one spin lies at Γ. Here k is in the reciprocal axes of the conventional cell."]}, "run_times": {"relaxation_and_ground_state": ["The learned potential PET-OMat, first guess at the structure, which DFT may not use (37 atoms): 17 s on 4 vCPUs (Intel Xeon).", "r²SCAN+U single point, 26 runs (spin-polarised): from 8 s (37 atoms, 3×3×3 k-mesh, light settings) to 47 s (74 atoms, 32 k-points, light settings) on 16 vCPUs (AMD EPYC), summing to 9.5 min.", "r²SCAN+U single point (37 atoms, 3×3×3 k-mesh, light settings): 14 s on 4 vCPUs (AMD EPYC).", "r²SCAN+U relaxation (37 atoms, 3×3×3 k-mesh, spin-polarised, 7 steps): 29 s on 16 vCPUs (AMD EPYC).", "r²SCAN+U single point with band energies, 2 runs (37 atoms, 150 k-points, spin-polarised): 32 s (bands at 29 k-points) and 48 s (bands at 49 k-points) on 16 vCPUs (AMD EPYC).", "Together these used 3.1 vCPU-hours."]}}